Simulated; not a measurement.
{"formula": "TaSi2", "space_group": "P6_222", "property": "dilute substitutional solute", "of": {"solute": "Ge"}, "method": {"name": "r²SCAN supercell, relaxed in a fixed cell and corrected for its strain", "program": "dft", "known_error": "In pure non-magnetic metals, plain r²SCAN missed 22 measured heats of solution by 0.13 eV on average and up to 0.5, 32 changes of volume by 0.6 Å³ and up to 3.8, with transition metals' the worst, and 18 bindings with a vacancy by 0.07 eV and up to 0.2, and all three heats at saturation were 0.3 to 0.7 eV too high; no compound was checked."}, "notes": ["One atom of Ge took the place of one of Si or Ta in a supercell of 72 atoms that repeats every 9.6 Å, and the atoms were relaxed in the fixed cell. Each of two unlike sites was calculated.", "No site between the atoms was calculated. Each relaxation kept its starting symmetry, so a lower form with less would have been missed. Zero-point motion and the entropy of vibrations are left out.", "The values leave out spin–orbit coupling."], "values": {"replaces": "Si", "heat_of_solution_from_its_element_eV": 0.29, "chemical_potential_of_the_replaced_atom_for_that_heat_from_its_element_eV": -0.22, "heat_of_solution_at_saturation_eV": 0.29, "change_of_volume_Å3_per_solute_atom": 2.3, "strongest_binding_with_a_neighbouring_vacancy_that_is_not_rare_at_that_chemical_potential_eV": 0.19, "that_vacancy_is_of": "Si"}, "structure": {"cell": {"a": 4.78, "c": 6.555}, "sites": [["Ta", "3c", 0.5, 0, 0], ["Si", "6i", 0.1583, 0.3166, 0]], "relaxed_in": "r²SCAN", "starting_structure": "a calculated one from the Materials Project"}, "ground_state": {"method": "r²SCAN", "program": "dft", "energy_above_hull_meV_per_atom": 0, "magnetic_order": "none"}, "notes_on_the_results": {"notes": ["Its heat of solution on Si is 0.29 eV, counted from Ge (space group Fd-3m). That is for the growth of the host that favours the solute most, with a chemical potential, counted from the element at 0 K, of −0.22 eV for Si, in equilibrium with solid Ta₅Si₃ from the Materials Project. It would be 4.04 eV on Ta, in the growth that favours each. So those differences aren't site preferences. In a growth in which the host is poorest in Si, the Ge prefers the site of Si to that of Ta by 4.20 eV. In a growth in which the host is poorest in Ta, the Ge prefers the site of Si to that of Ta by 3.53 eV. None of the compounds of Ge that were calculated would form first in that growth, so the heat at saturation is the same. The higher that is, the less dissolves.", "Relaxing moves the nearest atoms: 5 Si by 0.03 Å outwards on average; 5 Ta by 0.02 Å outwards on average. By the cell's stress and the host's bulk modulus, each atom of Ge would swell the crystal by 2.3 Å³, or 16% of a mean atom's volume. No moment was put on the solute.", "Its binding energy with a vacancy of Si at 2.55 Å is 0.19 eV, so they attract. There the Ge, which is on Si, moves 0.14 Å towards the empty site. With other neighbours it is 0.17 eV for Ta at 2.60 Å, 0.15 eV for Ta at 2.73 Å, 0.13 eV for Si at 2.83 Å and 0.11 eV for Si at 2.62 Å, and no more for the rest. Each is counted from the solute and the vacancy in cells of their own, with every cell corrected for its strain. A lone vacancy takes 1.79 eV on Si and 2.57 eV on Ta, in the growth for which the heat of solution is given. A kind that takes over 0.3 eV more than the cheapest is rare, and its binding doesn't count."]}, "run_times": {"this_property": ["Choice of a supercell: 3 s on 16 vCPUs (AMD EPYC).", "r²SCAN single point, 3 runs (9 atoms, 1,440 k-points): 17 to 19 s each on 4 vCPUs (AMD EPYC), summing to 53 s.", "r²SCAN single point, 20 runs: from 59 s (71 atoms, 18 k-points, spin-polarised) to 6.0 min (71 atoms, 180 k-points) on 16 vCPUs (AMD EPYC), summing to 53 min.", "r²SCAN relaxation in a fixed cell, 20 runs (18 k-points): from 35 s to 1.9 min (both of those: 72 atoms, 4 steps) on 16 vCPUs, summing to 19 min.", "Together these used 19 vCPU-hours.", "Its runs, timed or not, include those on the perfect crystal, but not any shared ones behind its elements' energies and its competing phases."]}}